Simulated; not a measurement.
{"formula": "Mo3Co2N", "space_group": "P4_132", "property": "electric field gradients and quadrupole couplings", "method": {"name": "r²SCAN", "program": "dft", "known_error": "In our tests on 74 crystals, none a known magnet or with a U, 83 quadrupole couplings lay typically 10% from the measured ones, but small ones can be far off, and in four salts with nearly degenerate d orbitals Fe's Mössbauer splittings were mostly 1.6 to 3 times too large."}, "notes": ["The gradients are for atoms at rest. Vzz is the tensor's principal value of largest size. A coupling is the size of eQVzz/h, for the isotope's tabulated quadrupole moment Q (Stone, IAEA, INDC(NDS)-0833, 2021).", "The gradients are those of the magnetic state, whose order, uneven filling of the orbitals or slight distortion can give a site a gradient or an asymmetry that the structure's symmetry forbids. Where it makes a site's atoms differ, the largest is given. An NQR line leaves out the hyperfine field of that order, which would split it.", "The remaining notes are on the crystal's structure and ground state.", "r²SCAN can give a metal moments that are too large, or that the real one lacks, and can choose the wrong order.", "r²SCAN puts the magnetic metals Cr, Fe and Co too low in energy beside many of their compounds, so this crystal's energy above the hull may be too high."], "caution": "Some of these results are doubtful; see the notes after them.", "structure": {"cell": {"a": 6.636}, "sites": [["Mo", "12d", 0.125, 0.2028, 0.4528], ["Co", "8c", 0.071, 0.071, 0.071], ["N", "4a", 0.375, 0.375, 0.375]], "relaxed_in": "r²SCAN", "starting_structure": "a measured one from the Crystallography Open Database"}, "values": {"sites": {"Mo": {"Vzz_1e21_V_per_m2": 8.8, "asymmetry": 0.33, "isotope": "95Mo", "quadrupole_coupling_size_MHz": 4.68, "highest_NQR_line_MHz": 1.38}, "Co": {"Vzz_1e21_V_per_m2": -0.46, "asymmetry": 0.0, "Vzz_axis": "along ⟨111⟩", "isotope": "59Co", "quadrupole_coupling_size_MHz": 4.72, "highest_NQR_line_MHz": 1.01}, "N": {"Vzz_1e21_V_per_m2": 0.08, "asymmetry": 0.0, "isotope": "14N", "quadrupole_coupling_size_MHz": 0.041, "highest_NQR_line_MHz": 0.031}}}, "ground_state": {"method": "r²SCAN", "program": "dft", "energy_above_hull_meV_per_atom": 35, "magnetic_order": "ferromagnetic"}, "notes_on_the_results": {"notes": ["Among the atoms of Co, Vzz lies along 4 different directions.", "By Löwdin's projections, Co's d orbitals hold 7.71 electrons, and dxy + dx²−y² − (dxz + dyz)/2 − dz² is −0.01, with z along the axis of Vzz. These counts move charge from anions to cations, so they compare only between sites with like neighbours, and to about 0.03 electron. A positive imbalance makes Vzz more positive, but uneven p orbitals, which aren't counted, often outweigh it.", "At Mo and N, a coarser mesh of k-points may change the gradient by up to a quarter, or by 0.04 × 10²¹ V/m² where it is small."]}, "run_times": {"this_property": ["r²SCAN single point with electric field gradients, 2 runs (24 atoms, spin-polarised): 65 s (500 k-points) and 91 s (686 k-points) on 16 vCPUs (AMD EPYC).", "r²SCAN single point (24 atoms, 432 k-points, spin-polarised): 92 s on 16 vCPUs (AMD EPYC).", "Together these used 66 vCPU-minutes."]}}